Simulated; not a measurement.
{"material": "amorphous SiO₂/largely crystalline HfO₂ with an oxide layer of 75% Sc and 25% Bi", "family": "dipole layers between amorphous silica and largely crystalline hafnia", "design": {"dopant": "Bi", "codopant": "Sc", "share": 75}, "added_cations_1e14_per_cm2": {"Bi": 1.81, "Sc": 5.44}, "method": "Learned potentials made this structure. NEP89 quenched the two films, and PET-MAD relaxed them, and then, with every mass set to 25 u, melted the middle of the stack at 5000 K, held it at 3200 K for 4.5 ps, cooled it to 1400 K in 9 ps and then to 100 K, and relaxed it. r²SCAN at 500 eV (PAW, Γ point, dipole correction) then relaxed it for up to 12 steps, towards 0.12 eV/Å. Atoms tagged 0 stayed where the potentials put them, and those tagged 2 moved as one body. The undoped stacks' and crystalline oxides' values were calculated beforehand in the DFT code, with the same PAW files. A threshold shift is the vacuum step of a blank, which is the same stack with a layer of HfO₂, less this stack's.", "check_against_measurements": "This method missed its check: for six elements, differences between mean shifts were 0.32 V off, where 0.25 was allowed and predicting no change gives 0.44. That supports a large change's direction, and not its size. The other quantities are unchecked. No measured shift was compared for Bi. Measured with Sc alone, in other stacks: −0.05 V for a whole film of its oxide, with fixed charge taken out (Adachi et al., ECS Transactions 11(4), 157, 2007).", "limits": "There is no silicon channel, gate metal or fixed charge, and the layer was put at the interface by hand. The potentials have no explicit long-range electrostatics. PET-MAD's energies favour large dipoles more than r²SCAN's do, so it probably exaggerates differences between layers. The slab's free faces can set its gap. The melt's height is fixed by an assumed volume for each oxide, which the added thickness mostly repeats.", "note": "This is one small glass. Its step scatters from glass to glass by 0.6 to 1.2 V, depending on the layer, so only the mean of many is a prediction. A state's shares are as the DFT code divides it among the atoms, and another division would give other shares.", "zero_of_the_shifts": "The blank only adds HfO₂ to HfO₂, which should shift nothing, yet its vacuum step lies 0.26 ± 0.05 V from that of the stack with no layer, for an unknown cause. So the zero of these shifts is unsure by about that much, and those from the blank were mostly more negative than the measured ones.", "threshold_shift_of_all_cells_V": {"mean": -0.292, "standard_error": 0.066, "cells": 126, "mean_from_the_stack_with_no_layer": -0.022}, "r2SCAN": {"vacuum_step_hafnia_less_silica_eV": -0.666, "slab_gap_eV": 3.979, "highest_filled_state_shares": {"O": 0.96, "Si": 0.0, "Hf": 0.04, "Sc": 0.0, "Bi": 0.0}, "lowest_empty_state_shares": {"O": 0.41, "Si": 0.03, "Hf": 0.01, "Sc": 0.08, "Bi": 0.47}, "threshold_shift_V": -0.611, "largest_force_left_eV_per_angstrom": 0.099, "dopants": {"Bi": {"effective_coordination_number": 3.63, "oxygen_bond_angstrom": 2.144, "share_of_its_oxygens_on_Si": 0.62, "share_of_its_oxygens_on_Hf": 0.12}, "Sc": {"effective_coordination_number": 5.33, "oxygen_bond_angstrom": 2.099, "share_of_its_oxygens_on_Si": 0.33, "share_of_its_oxygens_on_Hf": 0.62}}, "Si_O_Si_bridges": 41, "oxygens_on_one_Si": 13, "O_O_bonds": 0}, "structure_from_the_learned_potentials": {"cell_angstrom": [10.5, 10.5, 29.0], "elements": "O O O O O O Si O Si Si Si O O O O O Si Si Si O O O O O O Si Si Si O O O Si O O O O Si O O O O Si O O O O Si Si O O Si Si O O Si O O O O O Si Si Si Si O O O Si O O O Si O O Hf O O Hf Hf Hf O O O Hf O O O O Hf O O O Hf O O Hf O O O O Hf O Hf O O Hf O O O O O O Hf Hf Hf O Hf Hf O O O Hf Hf O Hf O O O Hf O Hf O O O O O O O O Hf Hf O O Hf O O Sc O O Bi O O Sc O Sc Bi O Sc O O Sc Sc O O", "tags": "01000110010010111010110110011101111010000110111101110000110000011010101022221112112112212212212122211122122221112211111112221112121121212122221111111111111111111111", "positions_angstrom": [[2.609, 7.785, 8.257], [7.171, 2.238, 10.863], [5.663, 5.964, 8.474], [4.306, 8.141, 6.309], [8.296, 1.01, 6.146], [7.234, 7.152, 12.364], [7.808, 0.546, 11.235], [8.242, 5.737, 7.469], [5.286, 4.387, 8.408], [0.571, 5.981, 11.295], [10.488, 8.053, 6.423], [6.395, 3.799, 7.399], [2.977, 2.977, 14.274], [2.153, 3.563, 5.689], [9.353, 3.319, 12.054], [1.03, 9.712, 9.643], [0.076, 5.688, 14.407], [8.825, 5.439, 5.983], [1.26, 8.139, 9.143], [3.838, 4.085, 7.746], [4.838, 1.161, 10.15], [0.191, 9.738, 16.762], [0.274, 1.742, 5.979], [9.146, 3.501, 9.481], [3.39, 0.998, 16.28], [6.728, 1.001, 6.476], [0.624, 3.317, 6.223], [5.42, 2.498, 10.831], [7.655, 7.09, 9.72], [9.359, 0.473, 10.757], [6.477, 1.127, 8.104], [5.757, 0.21, 9.216], [0.882, 5.894, 12.927], [1.746, 10.146, 14.586], [7.402, 4.835, 11.057], [6.797, 8.0, 7.493], [0.29, 3.482, 9.366], [1.538, 8.068, 5.905], [9.853, 0.628, 8.173], [2.889, 5.972, 6.234], [6.051, 10.086, 6.052], [0.409, 0.075, 15.404], [0.804, 1.976, 9.828], [4.785, 4.361, 5.329], [5.252, 3.755, 9.875], [4.078, 9.072, 15.365], [4.308, 2.254, 13.745], [0.052, 0.528, 9.615], [9.567, 6.902, 5.685], [0.899, 4.614, 10.398], [3.312, 10.44, 15.019], [7.924, 6.41, 11.152], [9.976, 4.324, 5.653], [4.895, 9.647, 8.374], [7.15, 6.618, 8.286], [6.222, 2.207, 5.492], [0.585, 1.674, 15.732], [1.303, 7.208, 10.483], [7.487, 4.775, 5.22], [0.604, 3.731, 7.777], [3.409, 4.463, 6.212], [5.507, 8.925, 7.055], [6.265, 3.812, 5.778], [8.341, 3.539, 10.888], [0.276, 6.592, 15.752], [0.049, 7.833, 8.075], [7.475, 0.478, 12.758], [2.859, 7.511, 6.674], [9.519, 6.307, 11.214], [9.984, 9.557, 6.074], [6.912, 10.155, 10.219], [9.77, 0.587, 6.566], [8.924, 3.59, 21.766], [1.931, 8.841, 21.773], [7.174, 10.255, 22.251], [3.674, 1.195, 23.78], [0.191, 4.701, 20.16], [3.61, 0.786, 18.446], [1.826, 3.415, 19.659], [5.426, 2.342, 23.354], [7.237, 7.752, 15.382], [7.167, 7.421, 19.732], [3.679, 8.886, 23.731], [0.227, 0.675, 18.477], [5.381, 9.938, 18.087], [1.927, 6.12, 21.963], [7.177, 6.446, 23.775], [0.171, 7.481, 19.519], [7.176, 5.005, 22.25], [1.926, 3.592, 21.769], [7.199, 4.83, 16.365], [5.429, 3.588, 21.767], [3.675, 10.254, 22.255], [3.64, 2.207, 19.93], [8.926, 8.839, 21.769], [7.269, 5.906, 18.289], [0.177, 6.446, 23.778], [5.424, 0.868, 21.966], [7.176, 1.196, 23.776], [5.264, 2.04, 18.025], [0.281, 6.271, 17.826], [1.622, 4.656, 17.945], [8.925, 2.343, 23.351], [3.677, 3.637, 23.725], [2.013, 10.019, 18.398], [1.928, 7.59, 23.355], [1.926, 0.869, 21.965], [0.175, 1.197, 23.778], [3.678, 6.444, 23.776], [8.792, 2.583, 14.544], [8.818, 7.395, 17.755], [3.552, 4.744, 19.96], [0.176, 10.256, 22.254], [3.676, 5.005, 22.25], [8.874, 8.611, 19.639], [7.274, 2.167, 16.572], [5.435, 3.256, 19.727], [3.665, 5.813, 18.197], [5.558, 4.686, 18.337], [8.77, 10.049, 18.201], [1.897, 2.05, 18.069], [5.427, 7.592, 23.351], [1.926, 2.342, 23.353], [0.175, 8.887, 23.729], [5.436, 8.584, 19.669], [3.788, 9.962, 20.134], [7.363, 4.765, 20.056], [8.926, 0.866, 21.963], [2.025, 8.471, 19.631], [5.424, 8.84, 21.767], [7.114, 0.82, 18.145], [7.114, 9.977, 20.101], [5.427, 6.117, 21.961], [0.22, 2.136, 20.004], [7.173, 8.888, 23.726], [4.04, 0.642, 13.722], [7.176, 3.639, 23.728], [7.232, 2.23, 19.658], [0.173, 3.638, 23.725], [0.176, 5.006, 22.251], [8.927, 7.592, 23.354], [8.927, 6.118, 21.964], [0.075, 9.956, 20.107], [9.081, 3.407, 19.667], [3.784, 4.42, 16.58], [9.154, 4.797, 18.045], [8.785, 8.949, 16.248], [0.518, 4.173, 14.953], [4.752, 2.754, 12.234], [6.993, 6.058, 14.212], [5.439, 7.171, 17.748], [3.78, 7.396, 19.781], [5.67, 8.695, 16.351], [2.135, 7.175, 17.927], [2.228, 3.113, 16.167], [0.141, 2.51, 13.554], [9.003, 5.612, 14.077], [5.622, 3.479, 16.478], [7.126, 10.175, 16.193], [9.46, 10.309, 14.695], [8.806, 3.423, 16.382], [7.488, 1.099, 14.68], [5.65, 2.516, 14.632], [9.286, 2.132, 17.977]]}, "structure_after_r2SCAN": {"cell_angstrom": [10.5, 10.5, 29.0], "elements": "O O O O O O Si O Si Si Si O O O O O Si Si Si O O O O O O Si Si Si O O O Si O O O O Si O O O O Si O O O O Si Si O O Si Si O O Si O O O O O Si Si Si Si O O O Si O O O Si O O Hf O O Hf Hf Hf O O O Hf O O O O Hf O O O Hf O O Hf O O O O Hf O Hf O O Hf O O O O O O Hf Hf Hf O Hf Hf O O O Hf Hf O Hf O O O Hf O Hf O O O O O O O O Hf Hf O O Hf O O Sc O O Bi O O Sc O Sc Bi O Sc O O Sc Sc O O", "tags": "01000110010010111010110110011101111010000110111101110000110000011010101022221112112112212212212122211122122221112211111112221112121121212122221111111111111111111111", "positions_angstrom": [[2.609, 7.785, 8.257], [7.301, 2.128, 10.829], [5.663, 5.964, 8.474], [4.306, 8.141, 6.309], [8.296, 1.01, 6.146], [7.446, 6.988, 12.418], [7.906, 0.43, 11.162], [8.242, 5.737, 7.469], [5.286, 4.387, 8.408], [0.701, 5.89, 11.232], [10.488, 8.053, 6.423], [6.395, 3.799, 7.399], [3.35, 2.658, 14.225], [2.153, 3.563, 5.689], [9.532, 3.142, 12.006], [1.095, 9.692, 9.603], [0.374, 5.422, 14.303], [8.825, 5.439, 5.983], [1.273, 8.117, 9.137], [3.838, 4.085, 7.746], [4.923, 1.11, 10.183], [0.661, 9.453, 16.551], [0.274, 1.742, 5.979], [9.225, 3.438, 9.463], [3.863, 0.451, 16.101], [6.728, 1.001, 6.476], [0.624, 3.317, 6.223], [5.571, 2.447, 10.802], [7.679, 7.0, 9.741], [9.464, 0.399, 10.731], [6.477, 1.127, 8.104], [5.802, 0.171, 9.211], [1.109, 5.741, 12.821], [2.194, 9.672, 14.364], [7.523, 4.704, 11.096], [6.797, 8.0, 7.493], [0.362, 3.426, 9.353], [1.538, 8.068, 5.905], [9.853, 0.628, 8.173], [2.889, 5.972, 6.234], [6.051, 10.086, 6.052], [0.863, -0.302, 15.136], [0.902, 1.923, 9.778], [4.785, 4.361, 5.329], [5.332, 3.7, 9.853], [4.602, 8.64, 15.005], [4.669, 1.937, 13.677], [0.12, 0.496, 9.576], [9.567, 6.902, 5.685], [1.043, 4.542, 10.334], [3.762, 9.995, 14.772], [8.044, 6.285, 11.14], [9.976, 4.324, 5.653], [4.895, 9.647, 8.374], [7.15, 6.618, 8.286], [6.222, 2.207, 5.492], [1.079, 1.31, 15.366], [1.359, 7.172, 10.453], [7.487, 4.775, 5.22], [0.604, 3.731, 7.777], [3.409, 4.463, 6.212], [5.507, 8.925, 7.055], [6.265, 3.812, 5.778], [8.479, 3.422, 10.899], [0.611, 6.31, 15.643], [0.049, 7.833, 8.075], [7.593, 0.228, 12.67], [2.859, 7.511, 6.674], [9.64, 6.161, 11.128], [9.984, 9.557, 6.074], [7.01, 10.076, 10.115], [9.77, 0.587, 6.566], [9.414, 3.114, 21.584], [2.421, 8.365, 21.591], [7.664, 9.779, 22.069], [4.164, 0.719, 23.598], [0.681, 4.261, 19.959], [4.053, 0.306, 18.241], [2.296, 2.945, 19.474], [5.916, 1.866, 23.172], [7.682, 7.315, 15.348], [7.621, 6.98, 19.561], [4.169, 8.41, 23.549], [0.697, 0.231, 18.311], [5.821, 9.461, 17.902], [2.417, 5.644, 21.781], [7.667, 5.97, 23.593], [0.64, 7.028, 19.378], [7.666, 4.529, 22.068], [2.416, 3.116, 21.587], [7.632, 4.414, 16.204], [5.919, 3.112, 21.585], [4.165, 9.778, 22.073], [4.092, 1.729, 19.738], [9.416, 8.363, 21.587], [7.745, 5.47, 18.135], [0.667, 5.97, 23.596], [5.914, 0.392, 21.784], [7.666, 0.72, 23.594], [5.718, 1.558, 17.86], [0.723, 5.827, 17.711], [2.015, 4.16, 17.723], [9.415, 1.867, 23.169], [4.167, 3.161, 23.543], [2.466, 9.535, 18.238], [2.418, 7.114, 23.173], [2.416, 0.393, 21.783], [0.665, 0.721, 23.596], [4.168, 5.968, 23.594], [9.225, 2.162, 14.392], [9.299, 6.996, 17.633], [4.023, 4.268, 19.779], [0.666, 9.78, 22.072], [4.166, 4.529, 22.068], [9.345, 8.178, 19.462], [7.765, 1.746, 16.464], [5.89, 2.767, 19.557], [4.174, 5.377, 18.047], [6.054, 4.228, 18.213], [9.256, 9.644, 18.03], [2.362, 1.578, 17.866], [5.917, 7.116, 23.169], [2.416, 1.866, 23.171], [0.665, 8.411, 23.547], [5.888, 8.111, 19.502], [4.267, 9.494, 19.948], [7.88, 4.324, 19.887], [9.416, 0.39, 21.781], [2.498, 8.001, 19.477], [5.914, 8.364, 21.585], [7.519, 0.314, 17.985], [7.571, 9.534, 19.899], [5.917, 5.641, 21.779], [0.706, 1.678, 19.858], [7.664, 8.412, 23.544], [4.383, 0.344, 13.501], [7.666, 3.163, 23.546], [7.731, 1.789, 19.427], [0.663, 3.162, 23.543], [0.666, 4.53, 22.069], [9.417, 7.116, 23.172], [9.417, 5.642, 21.782], [0.545, 9.493, 19.935], [9.566, 2.962, 19.476], [4.251, 3.968, 16.488], [9.592, 4.397, 17.871], [9.276, 8.535, 16.086], [0.852, 3.894, 14.796], [5.044, 2.688, 12.258], [7.308, 5.684, 14.143], [5.853, 6.717, 17.574], [4.253, 6.922, 19.652], [6.092, 8.285, 16.166], [2.601, 6.686, 17.79], [2.595, 2.768, 16.075], [0.529, 2.283, 13.353], [9.313, 5.287, 13.972], [6.092, 3.038, 16.369], [7.581, 9.746, 16.053], [9.894, 9.878, 14.484], [9.273, 3.026, 16.216], [7.892, 0.709, 14.582], [6.034, 2.096, 14.553], [9.908, 1.789, 17.749]]}, "run_times": ["melt and quench of 2 cells with the learned potential PET-MAD, 64 runs (164 atoms): 3,296 to 5,388 s each on 4 vCPUs (AMD EPYC).", "r²SCAN relaxation, 126 runs (164 atoms): 92 to 1,962 s each on 16 vCPUs (AMD EPYC, Intel Xeon).", "HSE06 single point, 4 runs (164 atoms): 405 to 858 s each on 16 vCPUs (AMD EPYC, Intel Xeon)."]}